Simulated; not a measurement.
{"series": "Core levels of the products of the adsorption of O on the metals, nitrides and oxides that meet in selective deposition", "what_changes": "the surface", "about": "These values are gathered from the members' own records, and the series may have further members that aren't given here. A pair of members is compared in the methods that have both. The methods disagree on it if two put it in opposite orders, each by more than any stated margin, and it's otherwise too close to tell if one is within that margin. Signs are counted likewise. A percentage is null where the mean size is within the margin. Agreement between methods doesn't show that they're right.", "quantities": [{"quantity": "O 1s binding energy from the clean face's vacuum level, in eV", "methods_and_checks": ["Plane-wave PAW DFT in VASP 6.6.1, as the difference of total energies with and without a core hole, corrected on a surface for the hole's periodic images. Each functional takes the same structure, which r²SCAN+rVV10 in our DFT code relaxed, mostly from a learned potential's proposal. Each element's binding energies are tied to one measured line, so the functionals' agreement on their size shows little, and it's their changes between members that test them. The runs have a frozen core, and on our test molecules r²SCAN's 2p shifts of Al, Si, P and S were on average 6 to 7% larger than all-electron PySCF's, by up to 0.6 eV, and some metals' were off by as large a share or more. A small shift whose initial- and final-state parts nearly cancel can be off by a larger one. A member with unlike atoms of an element gives the sort that its note names. Unless the quantity names an element, that atom can be of another element from one member to the next, as the one that binds comes first. Outside metals each face has its own zero, its vacuum level, so a change of binding energy between faces includes that of their potentials, and spectra wouldn't show it as it stands. Members can differ in their site and coverage, and their own records have the known errors."], "members": [{"member": "β-Si₃N₄(0001) with 6.0 NH₂ and 6.0 NH per nm²", "note": "1s of O, bonded to N and Si of the surface; its sort is unchecked against measurements", "r²SCAN": 536.39, "HSE06": 536.37, "PBEsol": 536.45}, {"member": "α-cristobalite SiO₂(101) with 4.9 single silanols per nm²", "note": "1s of O, bonded to O and Si of the surface; its own record has a doubt; its sort is unchecked against measurements. Its energy was slow to settle, probably as electrons drifted into a level that the hole pulls down, so every functional's value may include some or all of that transfer.", "r²SCAN": 539.23, "HSE06": 539.31, "PBEsol": 539.27}, {"member": "amorphous SiO₂ with 4.1 Si–CH₃ per nm²", "note": "1s of O, bonded to C and Si of the surface; its sort is unchecked against measurements", "r²SCAN": 537.27, "HSE06": 537.23, "PBEsol": 537.32}, {"member": "α-cristobalite SiO₂(101) with 2.4 OSiMe₃ and 2.4 OH per nm²", "note": "1s of O, bonded to C and Si of the surface; its sort is unchecked against measurements", "r²SCAN": 537.37, "HSE06": 537.33, "PBEsol": 537.43}], "agreement": {"margin": 0.1, "all methods": {"on_each_member's_sign": {"agree": 4, "disagree": 0}, "on_each_pair's_order": {"agree": 5, "disagree": 0, "too_close_to_tell": 1}}, "HSE06 against r²SCAN": {"on_each_member's_sign": {"agree": 4, "disagree": 0}, "on_each_pair's_order": {"agree": 5, "disagree": 0, "too_close_to_tell": 1}, "mean_difference": -0.005, "mean_absolute_difference_as_percent_of_the_mean_size": 0.0, "mean_absolute_difference_in_changes_between_members_as_percent_of_their_mean_size": 4.4}, "PBEsol against r²SCAN": {"on_each_member's_sign": {"agree": 4, "disagree": 0}, "on_each_pair's_order": {"agree": 5, "disagree": 0, "too_close_to_tell": 1}, "mean_difference": 0.0525, "mean_absolute_difference_as_percent_of_the_mean_size": 0.0, "mean_absolute_difference_in_changes_between_members_as_percent_of_their_mean_size": 0.8}}}, {"quantity": "shift from the substrate's own line, of a surface atom that the species has changed, in eV", "methods_and_checks": ["Plane-wave PAW DFT in VASP 6.6.1, as the difference of total energies with and without a core hole, corrected on a surface for the hole's periodic images. Each functional takes the same structure, which r²SCAN+rVV10 in our DFT code relaxed, mostly from a learned potential's proposal. Each element's binding energies are tied to one measured line, so the functionals' agreement on their size shows little, and it's their changes between members that test them. The runs have a frozen core, and on our test molecules r²SCAN's 2p shifts of Al, Si, P and S were on average 6 to 7% larger than all-electron PySCF's, by up to 0.6 eV, and some metals' were off by as large a share or more. A small shift whose initial- and final-state parts nearly cancel can be off by a larger one. A member with unlike atoms of an element gives the sort that its note names. Unless the quantity names an element, that atom can be of another element from one member to the next, as the one that binds comes first. Outside metals each face has its own zero, its vacuum level, so a change of binding energy between faces includes that of their potentials, and spectra wouldn't show it as it stands. Members can differ in their site and coverage, and their own records have the known errors."], "members": [{"member": "β-Si₃N₄(0001) with 6.0 NH₂ and 6.0 NH per nm²", "note": "2p3/2 of surface Si bonded to 3 N, and to O of the species; its sort is unchecked against measurements", "r²SCAN": 0.39, "HSE06": 0.4, "PBEsol": 0.37}, {"member": "α-cristobalite SiO₂(101) with 4.9 single silanols per nm²", "note": "2p3/2 of surface Si bonded to 3 O, and to O of the species; its sort is unchecked against measurements", "r²SCAN": 0.01, "HSE06": 0.03, "PBEsol": 0.02}, {"member": "amorphous SiO₂ with 4.1 Si–CH₃ per nm²", "note": "2p3/2 of surface Si bonded to 2 O and C, and to O of the species; its sort is unchecked against measurements", "r²SCAN": -1.0, "HSE06": -0.99, "PBEsol": -0.91}, {"member": "α-cristobalite SiO₂(101) with 2.4 OSiMe₃ and 2.4 OH per nm²", "note": "2p3/2 of surface Si bonded to O and 2 C, and to O of the species; its sort is unchecked against measurements", "r²SCAN": -1.2, "HSE06": -1.2, "PBEsol": -1.05}], "agreement": {"margin": 0.1, "all methods": {"on_each_member's_sign": {"agree": 3, "disagree": 0, "too_close_to_tell": 1}, "on_each_pair's_order": {"agree": 6, "disagree": 0}}, "HSE06 against r²SCAN": {"on_each_member's_sign": {"agree": 3, "disagree": 0, "too_close_to_tell": 1}, "on_each_pair's_order": {"agree": 6, "disagree": 0}, "mean_difference": 0.01, "mean_absolute_difference_as_percent_of_the_mean_size": 1.5, "mean_absolute_difference_in_changes_between_members_as_percent_of_their_mean_size": 1.0}, "PBEsol against r²SCAN": {"on_each_member's_sign": {"agree": 3, "disagree": 0, "too_close_to_tell": 1}, "on_each_pair's_order": {"agree": 6, "disagree": 0}, "mean_difference": 0.0575, "mean_absolute_difference_as_percent_of_the_mean_size": 10.4, "mean_absolute_difference_in_changes_between_members_as_percent_of_their_mean_size": 10.2}}}]}